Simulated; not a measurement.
{"formula": "Y3Au3Sb4", "space_group": "I-43d", "property": "lattice thermal conductivity", "of": {"temperature_K": 300}, "method": {"name": "the phonons' Boltzmann equation with three-phonon, four-phonon and isotope scattering, and wave-like tunnelling between branches, on forces from r²SCAN", "program": "The DFT code, phono3py 4.13 and FourPhonon 1.3, with our own scripts for the force constants", "known_error": "In our test of r²SCAN near 300 K on 44 crystals that are bonded in three dimensions, it lay typically 13% above single crystals' measured values and 50% above polycrystals', and one in ten was off by a factor of 2."}, "notes": ["The conductivity is a mean over directions, for the perfect lattice as it is at 0 K, whether or not that survives to this temperature.", "The force constants were fitted to the forces in 50 randomly displaced supercells, with Born charges found by perturbation theory with r²SCAN.", "The strongest bonds set the cubic forces' share, which says little of a loosely held atom.", "The carriers' medians are weighted by the heat that each mode carries, and that of the free path needn't be the product of the other two. These medians follow whichever modes still carry the heat, so more scattering can raise them.", "Branches are counted from the lowest at each wavevector.", "The phonons' mesh has 343 wavevectors, and a listed mode's share of the heat is that of all its equivalent wavevectors together. The modes nearest Γ also stand for the longer waves that the mesh misses, so their shares, and those of the lowest frequencies, depend on the mesh.", "Tunnelling between branches is in the conductivity, and is left out of the shares of the heat and of the medians.", "The grains' walls are taken to scatter every phonon.", "Wavevectors q are in the reciprocal axes of the conventional cell.", "The values leave out spin–orbit coupling."], "caution": "The crystal's structure or ground state is in some doubt; see the notes after the results.", "structure": {"cell": {"a": 9.908}, "sites": [["Y", "12a", 0.375, 0, 0.25], ["Au", "12b", 0.875, 0, 0.25], ["Sb", "16c", 0.0867, 0.0867, 0.0867]], "relaxed_in": "r²SCAN", "starting_structure": "a measured one from the Crystallography Open Database"}, "values": {"conductivity_W_per_m_K": 1.4, "isotopically_pure_conductivity_W_per_m_K": 1.4, "conductivity_in_100_nm_grains_W_per_m_K": 0.87, "frequency_below_which_heat_is_carried_in_100_nm_grains_cm-1": {"50%": 32, "90%": 99}, "percent_of_heat_by_the_lowest_three_branches_in_100_nm_grains": 78, "lattice_thermal_diffusivity_mm2_per_s": 0.83, "isochoric_heat_capacity_MJ_per_m3_K": 1.66, "heat_carriers": {"median_free_path_nm": 48, "median_speed_km_per_s": 1.9, "median_lifetime_ps": 25, "percent_of_heat_capacity_that_carries_half_the_heat": 0.24}, "frequency_below_which_heat_is_carried_cm-1": {"50%": 26, "90%": 65}, "percent_of_heat_by_frequency_cm-1": {"0 to 20": 26, "20 to 40": 53, "40 to 60": 11, "60 to 80": 4, "80 to 100": 1, "100 to 120": 1, "over 120": 5}, "percent_of_heat_by_branch": {"1": 31, "2": 27, "3": 30, "4": 1, "5": 0, "6": 0, "7 to 60": 12}, "modes_that_carry_the_most_heat": [{"branch": 3, "at": "q = (1/7, 1/7, 0)", "equivalent_wavevectors": 12, "frequency_cm-1": 26, "speed_km_per_s": 3.7, "lifetime_ps": 28, "percent_of_heat": 16.1}, {"branch": 1, "at": "q = (1/7, 1/7, 0)", "equivalent_wavevectors": 12, "frequency_cm-1": 14, "speed_km_per_s": 2.0, "lifetime_ps": 89, "percent_of_heat": 15.1}, {"branch": 2, "at": "q = (1/7, 1/7, 0)", "equivalent_wavevectors": 12, "frequency_cm-1": 15, "speed_km_per_s": 2.1, "lifetime_ps": 56, "percent_of_heat": 10.8}, {"branch": 3, "at": "q = (2/7, 0, 0)", "equivalent_wavevectors": 6, "frequency_cm-1": 36, "speed_km_per_s": 3.4, "lifetime_ps": 30, "percent_of_heat": 6.3}, {"branch": 3, "at": "q = (2/7, 1/7, 1/7)", "equivalent_wavevectors": 24, "frequency_cm-1": 43, "speed_km_per_s": 2.9, "lifetime_ps": 12, "percent_of_heat": 6.1}, {"branch": 2, "at": "q = (2/7, 1/7, 1/7)", "equivalent_wavevectors": 24, "frequency_cm-1": 24, "speed_km_per_s": 1.8, "lifetime_ps": 23, "percent_of_heat": 4.9}, {"branch": 1, "at": "q = (2/7, 1/7, 1/7)", "equivalent_wavevectors": 24, "frequency_cm-1": 24, "speed_km_per_s": 1.8, "lifetime_ps": 18, "percent_of_heat": 3.5}, {"branch": 2, "at": "q = (3/7, 2/7, 1/7)", "equivalent_wavevectors": 48, "frequency_cm-1": 34, "speed_km_per_s": 1.4, "lifetime_ps": 11, "percent_of_heat": 2.4}], "heat_capacity_weighted_anharmonic_linewidth_percent_of_frequency": 1.7, "cubic_forces_at_classical_thermal_displacements_percent_of_harmonic": 20, "four_phonon_percent_of_heat_carrying_phonons_scattering": 5, "tunnelling_percent_of_conductivity": 10}, "ground_state": {"method": "r²SCAN", "program": "dft", "energy_above_hull_meV_per_atom": 0, "magnetic_order": "none"}, "notes_on_the_results": {"notes": ["The conductivity would be 5% higher without four-phonon scattering, and unchanged in the relaxation-time approximation.", "Our own correction for the longest sound waves, which phono3py's mesh samples poorly, gives 20% of the conductivity.", "Tunnelling isn't calculated again for the mean values without four-phonon scattering, with one isotope of each element and in grains, but is held at 0.13 W/(m K).", "By the fitted force constants, the lowest optical mode at Γ is 52 cm⁻¹, with 67% of its kinetic energy on Au, 19% on Y and 14% on Sb; and the lowest mode of the waves that double the cell, at N, is 40 cm⁻¹, moving the atoms mostly across the wavevector, with 57% of its kinetic energy on Au, 24% on Sb and 19% on Y.", "A separate calculation of its harmonic spectrum, by frozen waves, found no imaginary mode at its own wavevectors.", "The remaining notes are on the crystal's structure and ground state.", "Without spin–orbit coupling, a narrow gap in r²SCAN of a compound of Sb, Te, Hg or Tl can be too wide as well as too narrow."]}, "run_times": {"this_property": ["Drawing of randomly displaced supercells: 2 s on 4 vCPUs (AMD EPYC).", "r²SCAN single point, 54 runs: from 14 s (60 atoms, 4 k-points) to 1.8 min (100 atoms, 9 k-points) on 16 vCPUs, summing to 32 min.", "r²SCAN DFPT permittivity and Born charges with their ground state (20 atoms, 4×4×4 k-mesh, further k-points of its own for the field's response): 1.9 min on 16 vCPUs (AMD EPYC).", "phono3py and FourPhonon, phonon Boltzmann transport with three-phonon scattering and randomly sampled four-phonon processes, after a fit of force constants to given forces (20 atoms, 343 three-phonon q-points): 76 s on 16 vCPUs (AMD EPYC).", "Together these used 9.5 vCPU-hours."]}}